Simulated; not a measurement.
{"formula": "Hg2(AsO4)F", "space_group": "C2/c", "property": "point defect", "of": {"defect": "Mo on As's site"}, "method": {"name": "r²SCAN supercell at one k-point, searched from several starting structures in PBEsol, corrected for its size, and set against HSE06's band edges", "program": "VASP 6.6.1, with our DFT code for the band edges and the permittivity, and pydefect 0.10.1 for the correction"}, "notes": ["Charges from +1 to −1 were calculated, in a supercell of 96 atoms whose images lie 11.8 Å apart. There, at one mean-value k-point, away from Γ, VASP relaxed nine defect structures with PBEsol, and then, with r²SCAN, the best at each charge that the defect held. A relaxation stops, often at its first step in the second functional, once it is predicted to gain under 4 meV more in the first or 8 meV in the second, and that gain is counted. One that runs out of steps may have up to 50 meV left. The size correction (after Kumagai and Oba) uses a static permittivity of 10.7 to 15.9 by axis.", "Only the nearest neighbours are listed, so longer bonds may be left out.", "The remaining notes are on the crystal's structure and ground state.", "The gap in r²SCAN is typically 20 to 30% too narrow, by our tests."], "values": {"host_band_gap_eV": 2.21, "stable_charges": [1, 0], "transition_levels": [{"charges": "+1/0", "above_valence_band_eV": 2.18, "below_conduction_band_eV": 0.03, "kind": "shallow donor"}], "formation_energy_with_fermi_level_at_valence_band_top_eV": {"+1": -1.19, "0": 0.99, "-1": 3.75}, "formation_energy_with_fermi_level_in_mid_gap_eV": -0.09, "growth_for_these_energies": {"chemical_potentials_from_elements_at_0_K_eV": {"Mo": -6.65, "As": -3.12}, "in_equilibrium_with": ["solid Hg₃(AsO₄)₂ from the Materials Project", "solid HgF from the Materials Project", "solid HgAs₂O₆ from the Materials Project", "solid HgMoO₄ from the Materials Project"]}}, "structure": {"cell": {"a": 14.915, "b": 6.748, "c": 11.815, "beta": 124.04}, "sites": [["Hg", "8f", 0.0527, 0.2473, 0.4868], ["Hg", "8f", 0.1518, 0.3871, 0.8414], ["As", "8f", 0.1777, 0.1076, 0.3053], ["O", "8f", 0.0852, 0.0593, 0.1381], ["O", "8f", 0.1358, 0.2995, 0.3575], ["O", "8f", 0.1878, 0.0847, 0.904], ["O", "8f", 0.2034, 0.3414, 0.6752], ["F", "8f", 0.0124, 0.4147, 0.8913]], "relaxed_in": "r²SCAN", "starting_structure": "a guess, made by putting other elements into another crystal's structure, and relaxing or resizing it with learned potentials"}, "ground_state": {"method": "r²SCAN", "program": "our DFT code", "energy_above_hull_meV_per_atom": 0, "magnetic_order": "none"}, "notes_on_the_results": {"notes": ["Aligned by the mean electrostatic potential, HSE06's valence-band top lies 0.70 eV below r²SCAN's, and its conduction-band bottom 0.39 eV above r²SCAN's, whose gap is 1.11 eV with the supercell's settings. These values leave out spin–orbit coupling, which narrows the ground state's gap by 0.05 eV. Unless it is said below, a deep level stays put while those edges move, so its depth changes by that edge's shift.", "The level (+1/0) is shallow: no deeper state of its electron was found by a search that began in PBEsol, and a hydrogen-like model with a calculated band mass of 0.33 free-electron masses binds it by roughly 0.03 eV. No negative state was found to be stable in the gap (though the crossing (+1/−1) lies only 0.26 eV inside the conduction band).", "At a charge of +1, it has 4 O at 1.78 Å, where As had 4 O at 1.69 Å.", "At a charge of −1 it or the atoms near it can rearrange, but the best such structure that was found misses being stable by 0.56 eV where it comes nearest: it has 4 O at 1.74 to 1.80 Å, where As had 4 O at 1.69 Å, and 2 F atoms have moved 1.1 to 1.4 Å off their sites.", "By these energies the crystal can't form from F₂ and O₂ at 1000 K and 1 bar (−1.09 eV for F and −1.10 eV for O), so the growth that needs the least of those gases is taken, whether or not it is the best.", "Where Mo has a partly filled d or f shell, its levels are less sure, since r²SCAN misplaces such a shell. At a charge of −1 the extra electrons spread widely from each of the search's usual starting structures that settled in PBEsol, whose conduction band lies too low. So three distorted starting structures were relaxed again at a k-point where that band lies 0.75 eV higher. The lowest structure that kept those electrons localised was relaxed in r²SCAN at the usual k-point, and kept them there too.", "With the Fermi level less than 1.19 eV above the valence-band top its energy is below zero, so it would form until it had pushed the Fermi level back."], "on_the_method": {"known_error": "Twenty donors' levels were 0.15 eV from measured ones on average, but the seven deeper than 0.1 eV were 0.4 off and the worst 1.4; formation energies were 0.5 eV off for Schottky and Frenkel pairs, nearly all in halides, and a like calculation of neutral oxygen vacancies was 0.8 eV off."}}, "run_times": {"this_property": ["Our DFT code, r²SCAN single point (32 atoms, 24 k-points): 27 s on 4 vCPUs (Intel Xeon).", "Our DFT code, r²SCAN single point (32 atoms, 72 k-points): 18 s on 16 vCPUs (Intel Xeon).", "Our DFT code, HSE06 single point with band energies (32 atoms, 45 k-points, bands at 1 k-point): 8.7 min on 32 vCPUs (Intel Xeon).", "Our DFT code, r²SCAN single point with band energies (32 atoms, 45 k-points, bands at 4 k-points): 13 s on 16 vCPUs (AMD EPYC).", "Our DFT code, r²SCAN DFPT Γ-point phonons, permittivity and Born charges with their ground state (32 atoms, 60 k-points, further k-points of its own for the field's response): 14 min on 16 vCPUs (Intel Xeon).", "pydefect, finite-size charge corrections, 9 runs: 2 to 3 s each on 4 vCPUs, summing to 19 s.", "Its runs, timed or not, include those on the perfect crystal, and any on an element, but not those behind its hull of competing phases."]}}